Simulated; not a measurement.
{"formula": "ZnV2O6", "space_group": "C2/m", "property": "spin–orbit splittings at the band edges", "method": {"name": "r²SCAN with spin–orbit coupling", "program": "dft", "known_error": "In our tests on 11 semiconductors with no atom heavier than tellurium, r²SCAN's split-off energies were typically 5% under the measured ones (in Carrier and Wei, arXiv:cond-mat/0403409), while its gaps are usually too narrow, and its spin splittings have had only one test against measurement (Sakano et al., arXiv:1205.3005)."}, "notes": ["The bands, and so the gap, were made self-consistent with spin–orbit coupling, with no atom moved.", "The crystal has an inversion, which with time reversal keeps every level twofold, so no band's spins are split.", "Coordinates of k are in the reciprocal axes of the conventional cell.", "The remaining notes are on the crystal's structure and ground state.", "A measured crystal that otherwise matches it is reported with a distortion to a lower symmetry, which the calculated one lacks.", "In our tests on thirteen oxides of pentavalent V, the gap in r²SCAN was from 13% narrower than the measured one to 30% wider, and more often wider."], "structure": {"cell": {"a": 9.265, "b": 3.478, "c": 6.632, "beta": 110.34}, "sites": [["Zn", "2a", 0, 0, 0], ["V", "4i", 0.1959, 0, 0.6607], ["O", "4i", 0.0379, 0, 0.7276], ["O", "4i", 0.3059, 0, 0.4325], ["O", "4i", 0.3458, 0, 0.8888]], "relaxed_in": "r²SCAN", "starting_structure": "a calculated one from the Materials Project"}, "values": {"r²SCAN_gap_without_the_coupling_eV": 2.62, "r²SCAN_gap_with_the_coupling_eV": 2.62, "valence_top_at": "zone-boundary point k = (0.5, 0.5, −0.5)", "conduction_bottom_at": "near k = (0.52, 0.39, −0.54)", "valence_spin_splitting_meV": 0, "valence_spin_splitting_coefficient_α_eV_Å": 0, "conduction_spin_splitting_meV": 0, "conduction_spin_splitting_coefficient_α_eV_Å": 0}, "measured": ["Measured: band gap 2.09 eV (powder, diffuse reflectance)."], "ground_state": {"method": "r²SCAN", "program": "dft", "energy_above_hull_meV_per_atom": 4, "magnetic_order": "none"}, "notes_on_the_results": {"notes": ["Without the coupling, neither edge is a threefold level that lies clear of the other bands, so no split-off energy is given."]}, "run_times": {"this_property": ["r²SCAN+SOC single point with band energies (9 atoms, 108 k-points, with a search for the band edges): 59 s on 16 vCPUs (Intel Xeon)."]}}